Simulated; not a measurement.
{"formula": "Ba2Sr2P2O", "space_group": "I4/mmm", "property": "Seebeck coefficient against doping and temperature", "of": {"carriers": "electrons"}, "method": {"name": "Boltzmann equation at a constant relaxation time, on r²SCAN's bands with spin–orbit coupling and without rVV10", "program": "The DFT code and BoltzTraP2 26.3.1", "known_error": "In our tests on 18 doped crystals with gaps under 1 eV in r²SCAN, it missed 76 measured coefficients by 24 μV/K in the median, and nine in ten by under 100. Our checks add no k-points between the lines that a note describes, so a value can occasionally be off by several times what they show, above all where many bands cross near an edge, as in a supercell."}, "notes": ["Each mass is that of one parabolic band with as many electrons and the same conductivity or Seebeck coefficient. Those are of the electrons alone, and count the undoped crystal's own among them.", "The values without an axis are for grains of all orientations side by side.", "While one sign of carrier conducts, the coefficient depends on how the relaxation time changes with energy, and not on its length. The second set of values has scattering in proportion to the density of states, which in doped crystals missed measurements by more, nearly always falling short, and sometimes had the wrong sign.", "The highest power factor is sought among the dopings of 10¹⁷ to 10²¹ per cm³ that give the coefficient the carriers' own sign, and leave the Fermi level within 0.5 eV of the gap.", "Doping only moves the Fermi level in the static crystal's bands, which is crude at 10²¹ per cm³. Phonon drag and polarons are left out, and whether the crystal can be so doped or so heated isn't calculated."], "caution": "Some of these results are doubtful; see the notes after them.", "values": {"net_doping_per_cm3": [1e+18, 1e+19, 1e+20, 1e+21], "seebeck_coefficient_microvolt_per_K": {"300 K": [-356, -172, -52, null], "600 K": [-451, -258, -101, null], "900 K": [-472, -314, -142, null]}, "seebeck_coefficient_with_scattering_by_density_of_states_microvolt_per_K": {"300 K": [-305, -126, -19, null], "600 K": [-392, -200, -46, null], "900 K": [-430, -249, -77, null]}, "seebeck_coefficient_by_axis_microvolt_per_K": {"a": {"300 K": [-356, -172, -53, null], "600 K": [-452, -259, -103, null], "900 K": [-475, -317, -146, null]}, "c": {"300 K": [-358, -173, -46, null], "600 K": [-445, -250, -75, null], "900 K": [-440, -287, -95, null]}}, "conductivity_over_relaxation_time_1e18_per_ohm_m_s": {"300 K": [0.094, 0.91, 7.3, null], "600 K": [0.084, 0.82, 6.9, null], "900 K": [0.081, 0.73, 6.3, null]}, "conductivity_over_relaxation_time_by_axis_1e18_per_ohm_m_s": {"a": {"300 K": [0.13, 1.2, 9.9, null], "600 K": [0.11, 1.1, 9.4, null], "900 K": [0.11, 0.99, 8.7, null]}, "c": {"300 K": [0.027, 0.27, 2.1, null], "600 K": [0.024, 0.24, 1.9, null], "900 K": [0.022, 0.2, 1.5, null]}}, "undoped_seebeck_coefficient_microvolt_per_K": {"600 K": -252, "900 K": -238}, "undoped_seebeck_coefficient_with_scattering_by_density_of_states_microvolt_per_K": {"600 K": -559, "900 K": -443}, "undoped_seebeck_coefficient_by_axis_microvolt_per_K": {"a": {"600 K": -254, "900 K": -246}, "c": {"600 K": -230, "900 K": -163}}, "undoped_conductivity_over_relaxation_time_1e18_per_ohm_m_s": {"600 K": 0.00081, "900 K": 0.027}, "undoped_conductivity_over_relaxation_time_by_axis_1e18_per_ohm_m_s": {"a": {"600 K": 0.0011, "900 K": 0.037}, "c": {"600 K": 0.00024, "900 K": 0.0078}}, "undoped_carriers_of_each_sign_per_cm3": {"600 K": 6400000000000000.0, "900 K": 2.7e+17}, "fermi_level_above_the_conduction_band_bottom_eV": {"300 K": [-0.04, 0.03, 0.2, null], "600 K": [-0.14, -0.01, 0.18, null], "900 K": [-0.26, -0.08, 0.15, null]}, "conductivity_mass_in_electron_masses": {"300 K": [0.3, 0.31, 0.38, null], "600 K": [0.34, 0.34, 0.41, null], "900 K": [0.38, 0.39, 0.45, null]}, "seebeck_mass_in_electron_masses": {"300 K": [0.34, 0.35, 0.38, null], "600 K": [0.36, 0.36, 0.39, null], "900 K": [0.38, 0.38, 0.41, null]}, "highest_power_factor_over_relaxation_time_1e10_W_per_m_K2_s": {"300 K": 2.8, "600 K": 7.4, "900 K": 13}, "doping_at_that_power_factor_per_cm3": {"300 K": 2e+19, "600 K": 5e+19, "900 K": 1e+20}, "seebeck_coefficient_at_that_power_factor_microvolt_per_K": {"300 K": -135, "600 K": -138, "900 K": -144}, "gap_of_these_bands_eV": 0.87}, "structure": {"cell": {"a": 4.855, "c": 16.71}, "sites": [["Ba", "4e", 0, 0, 0.1734], ["Sr", "4c", 0, 0.5, 0], ["P", "4e", 0, 0, 0.3697], ["O", "2a", 0, 0, 0]], "relaxed_in": "r²SCAN+rVV10", "starting_structure": "a calculated one, made by putting other elements into a structure from the Materials Project or the Crystallography Open Database and relaxing it with the learned potential PET-OMat"}, "ground_state": {"method": "r²SCAN+rVV10", "program": "dft", "energy_above_hull_meV_per_atom": 0, "magnetic_order": "none"}, "notes_on_the_results": {"notes": ["The undoped crystal's own electrons and holes change the coefficient by 10 μV/K or more up to 10¹⁸ per cm³ at 900 K, and the second set's often at heavier doping and lower temperature too. Those values hang on the gap, and on giving electrons and holes the same relaxation time. r²SCAN usually makes a gap too narrow. HSE06 gives these bands a gap of 1.19 eV.", "The bands have a gap of 0.87 eV, against a gap of 0.91 eV without spin–orbit coupling.", "Within 0.3 eV of their bottom, the conduction bands have minima at the zone-boundary point k = (0, 0, 1) (one valley). Here k is in the reciprocal axes of the conventional cell. Valleys with a barrier of under 15 meV between them count as one. Where two bands cross, the interpolation can make the crossing look like a valley.", "The sums count the calculated bands' states within 1.2 eV of the band edges, with BoltzTraP2's limit on the Fermi function's argument (fd._FD_XMAX) set to 60. For the second set, our script finds the mean squared velocity at each energy in bins of 0.005 meV, on up to eight randomly shifted k-meshes.", "BoltzTraP2 interpolated the bands from 234 k-points that symmetry leaves distinct, and misses further points near the edges by about 3 meV. The crystal's lattice planes lie up to 8.4 Å apart, so each k-point near a band edge was put on a line of 12 across the zone, at right angles to those planes. As a check, the sums were repeated with lines of half as many, and with a Fourier series that is smoother from one line to the next, each time with other random shifts. That changes the given tables of Seebeck coefficients and conductivities by 3% or less, with a coefficient's size taken as at least 86 μV/K and at most 500.", "The undoped values hang on the gap, and the coefficient above all on the assumption that electrons and holes have the same relaxation time. At 600 K they hold only for a perfect crystal, since a real one's defects can outnumber so few carriers. At 300 K so few carriers cross the gap that they aren't given.", "A null Seebeck coefficient at one doping is where the Fermi level would lie over 0.5 eV beyond the gap, which wasn't calculated.", "The remaining notes are on the crystal's structure and ground state.", "At its size, the gap in r²SCAN+rVV10 is typically 20 to 40% too narrow, by our tests, and can be under half the real one."]}, "run_times": {"this_property": ["r²SCAN single point, 2 runs (7 atoms): 6 s (75 k-points) and 12 s (243 k-points) on 4 vCPUs (AMD EPYC).", "r²SCAN single point with band energies, 2 runs (7 atoms, 75 k-points): 7 s (bands at 3 k-points) and 12 s (bands at 39 k-points) on 4 vCPUs (AMD EPYC).", "r²SCAN+SOC single point with band energies, 3 runs (7 atoms, 75 k-points): from 8 s (bands at 23 k-points) to 9 s (bands at 51 k-points) on 16 vCPUs (AMD EPYC), summing to 26 s.", "r²SCAN+SOC single point with band energies (7 atoms, 75 k-points, bands at 160 k-points): 3.5 min on 4 vCPUs (Intel Xeon).", "BoltzTraP2, band interpolation and Boltzmann transport, 3 runs (7 atoms, 7 bands): from 14 s (153 irreducible k-points) to 17 s (234 irreducible k-points) on 4 vCPUs (AMD EPYC), summing to 47 s.", "BoltzTraP2, band interpolation and search for valleys (7 atoms, 7 bands, 80 irreducible k-points): 2 s on 4 vCPUs (Intel Xeon).", "Together these used 27 vCPU-minutes."]}}